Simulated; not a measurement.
{"formula": "BaAcTcN4", "space_group": "P2_1/m", "property": "Bader charges", "method": {"name": "r²SCAN, with Bader's analysis of the density", "program": "our DFT code", "known_error": "In our tests on over 100 crystals, our DFT code's and VASP's mean charges of an element differed by 0.01 e in the median, and by about 0.3 e at most, in perchlorates, where our DFT code's match a calculation with all the electrons."}, "notes": ["Sites are numbered by element in the order of the structure's list, and are given only where an element's atoms differ by 0.05 e or more.", "A Bader charge is not an oxidation state: in a salt it's usually smaller, and in an alloy it also counts how the atoms share the space.", "Our own script averages the atoms' charges, and gives any maximum of the density on a bond between two like atoms of a non-metal or metalloid to those atoms.", "The values leave out spin–orbit coupling.", "The remaining notes are on the crystal's structure and ground state.", "The gap in r²SCAN is typically 20 to 30% too narrow, by our tests."], "structure": {"cell": {"a": 6.296, "b": 5.904, "c": 7.58, "beta": 106.76}, "sites": [["Ba", "2e", 0.218, 0.25, 0.4307], ["Ac", "2e", 0.2753, 0.25, 0.9476], ["Tc", "2e", 0.7337, 0.25, 0.8099], ["N", "2e", 0.9027, 0.25, 0.0451], ["N", "2e", 0.919, 0.25, 0.667], ["N", "4f", 0.4474, 0.5072, 0.2281]], "relaxed_in": "r²SCAN", "starting_structure": "a calculated one from the Alexandria database"}, "values": {"mean_charges_e": {"Ba": 1.53, "Ac": 2.11, "Tc": 1.87, "N": -1.38}, "charges_of_unlike_sites_e": {"N1": -1.34, "N2": -1.39, "N3": -1.39}, "mean_basin_volumes_Å3": {"Ba": 26.9, "Ac": 22.7, "Tc": 11.6, "N": 18.5}}, "ground_state": {"method": "r²SCAN", "program": "our DFT code", "energy_above_hull_meV_per_atom": 0, "magnetic_order": "none"}, "run_times": {"this_property": ["Our DFT code, r²SCAN single point with Bader charges (14 atoms, 150 k-points): 48 s on 4 vCPUs (Intel Xeon)."]}}